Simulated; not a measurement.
{"formula": "Ca2Mg3Si4", "space_group": "C2/m", "property": "electric field gradients and quadrupole couplings", "method": {"name": "r²SCAN", "program": "dft", "known_error": "In our tests on 74 crystals, 83 quadrupole couplings of various elements lay typically 10% from the measured ones, and within 25% four times in five, though small ones can be far off."}, "notes": ["The gradients are for atoms at rest. Vzz is the tensor's principal value of largest size. A coupling is the size of eQVzz/h, for the isotope's tabulated quadrupole moment Q (Stone, IAEA, INDC(NDS)-0833, 2021). A site's number counts its element's sites in the structure's order."], "caution": "Some of these results are doubtful; see the notes after them.", "structure": {"cell": {"a": 12.008, "b": 4.371, "c": 14.75, "beta": 95.76}, "sites": [["Ca", "4i", 0.0492, 0, 0.3653], ["Ca", "4i", 0.1362, 0, 0.0943], ["Mg", "4i", 0.1267, 0, 0.8531], ["Mg", "4i", 0.2247, 0, 0.5696], ["Mg", "4i", 0.3245, 0, 0.2949], ["Si", "4i", 0.299, 0, 0.7516], ["Si", "4i", 0.4024, 0, 0.4729], ["Si", "4i", 0.427, 0, 0.0495], ["Si", "4i", 0.4938, 0, 0.7936]], "relaxed_in": "r²SCAN", "starting_structure": "a guess, made by putting other elements into another crystal's structure, and relaxing or resizing it with learned potentials"}, "values": {"sites": {"Ca1": {"Vzz_1e21_V_per_m2": 0.97, "asymmetry": 0.58, "isotope": "43Ca", "quadrupole_coupling_size_MHz": 0.954, "highest_NQR_line_MHz": 0.197}, "Ca2": {"Vzz_1e21_V_per_m2": 1.81, "asymmetry": 0.56, "isotope": "43Ca", "quadrupole_coupling_size_MHz": 1.78, "highest_NQR_line_MHz": 0.369}, "Mg1": {"Vzz_1e21_V_per_m2": -0.66, "asymmetry": 0.99, "isotope": "25Mg", "quadrupole_coupling_size_MHz": 3.19, "highest_NQR_line_MHz": 0.846}, "Mg2": {"Vzz_1e21_V_per_m2": -0.42, "asymmetry": 0.65, "Vzz_axis": "along a", "isotope": "25Mg", "quadrupole_coupling_size_MHz": 2.03, "highest_NQR_line_MHz": 0.57}, "Mg3": {"Vzz_1e21_V_per_m2": -0.44, "asymmetry": 0.06, "Vzz_axis": "at 64° to its shortest bond (to Si)", "isotope": "25Mg", "quadrupole_coupling_size_MHz": 2.1, "highest_NQR_line_MHz": 0.63}, "Si1": {"Vzz_1e21_V_per_m2": 2.04, "asymmetry": 0.04}, "Si2": {"Vzz_1e21_V_per_m2": 2.85, "asymmetry": 0.06}, "Si3": {"Vzz_1e21_V_per_m2": -1.86, "asymmetry": 0.76}, "Si4": {"Vzz_1e21_V_per_m2": 2.18, "asymmetry": 0.08}}}, "ground_state": {"method": "r²SCAN", "program": "dft", "energy_above_hull_meV_per_atom": 26, "magnetic_order": "none"}, "notes_on_the_results": {"notes": ["At Ca1, Ca2, Si1, Si2, Si3 and Si4, a coarser mesh of k-points may change the gradient by up to a quarter, or by 0.04 × 10²¹ V/m² where it is small.", "Where the asymmetry is near 1, Vzz's sign and axis say little."]}, "run_times": {"this_property": ["r²SCAN single point with electric field gradients, 2 runs (18 atoms): 11 s (240 k-points) and 24 s (540 k-points) on 16 vCPUs (AMD EPYC)."]}}